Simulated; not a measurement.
{"formula": "CsAgSeBr6", "space_group": "P312", "property": "spin–orbit splittings at the band edges", "method": {"name": "r²SCAN with spin–orbit coupling", "program": "dft", "known_error": "In our tests on 11 semiconductors with no atom heavier than tellurium, r²SCAN's split-off energies were typically 5% under the measured ones (in Carrier and Wei, arXiv:cond-mat/0403409), while its gaps are usually too narrow, and its spin splittings have had only one test against measurement (Sakano et al., arXiv:1205.3005)."}, "notes": ["The bands, and so the gap, were made self-consistent with spin–orbit coupling, with no atom moved.", "Coordinates of k are in the reciprocal axes of the conventional cell.", "The remaining notes are on the crystal's structure and ground state.", "r²SCAN+rVV10 puts Cu's and Ag's filled d levels too high, so such a compound's gap is typically 1 to 2 eV too narrow, and can close."], "values": {"r²SCAN_gap_without_the_coupling_eV": 1.76, "r²SCAN_gap_with_the_coupling_eV": 1.62, "valence_top_at": "near k = (0.33, 0.32, 0.28)", "conduction_bottom_at": "near k = (0.33, 0.33, 0.33)", "valence_spin_splitting_meV": 66, "conduction_spin_splitting_meV": 150}, "structure": {"cell": {"a": 7.053, "c": 7.924}, "sites": [["Cs", "1a", 0, 0, 0], ["Ag", "1d", "1/3", "2/3", 0.5], ["Se", "1f", "2/3", "1/3", 0.5], ["Br", "6l", 0.3766, 0.0261, 0.69]], "relaxed_in": "r²SCAN+rVV10", "starting_structure": "a calculated one from the Alexandria database"}, "ground_state": {"method": "r²SCAN+rVV10", "program": "dft", "energy_above_hull_meV_per_atom": 101, "magnetic_order": "none"}, "notes_on_the_results": {"notes": ["Without the coupling, neither edge is a threefold level that lies clear of the other bands, so no split-off energy is given.", "Spins at the valence edge: the band's two branches lie 66 meV apart, with their spins along [0 0 1]. The edge is a valley away from the k-points at which time reversal makes them meet, so it has no linear coefficient. Of such points the band comes nearest to the edge at Γ, 34 meV lower, near which its branches part by 2αk, with α of 0.16 eV Å along [0 0 1] and next to nothing across it.", "Spins at the conduction edge: the band's two branches lie 152 meV apart, with their spins along [0 0 1]. The edge is a valley away from the k-points at which time reversal makes them meet, so it has no linear coefficient. Of such points the band comes nearest to the edge at A, 40 meV higher, near which its branches part by 2αk, with α of 0.10 eV Å across [0 0 1] and 0.07 along it.", "The remaining notes are on the crystal's structure and ground state.", "The crystal's relaxation began in space group C2 with 9 atoms in the primitive cell, and ended within 0.03 Å of the higher symmetry of space group P312."]}, "run_times": {"this_property": ["r²SCAN single point, 2 runs (9 atoms): 20 s (32 k-points) and 35 s (108 k-points) on 4 vCPUs (Intel Xeon).", "r²SCAN single point with band energies (9 atoms, 32 k-points, bands at 68 k-points): 16 s on 16 vCPUs (Intel Xeon).", "r²SCAN single point with band energies, 2 runs (9 atoms, 32 k-points): 23 s (bands at 30 k-points) and 42 s (bands at 42 k-points) on 4 vCPUs (Intel Xeon).", "r²SCAN+SOC single point with band energies (9 atoms, 32 k-points, with a search for the band edges over many further k-points): 45 s on 16 vCPUs (Intel Xeon).", "Together these used 24 vCPU-minutes."]}}